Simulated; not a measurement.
{"formula": "TlGeI3", "space_group": "Pnma", "property": "phonon spectrum", "method": {"name": "harmonic phonons by finite displacements in r²SCAN+rVV10", "program": "The DFT code for the forces and phonopy 4.13 for the interpolation, with our own scripts for the force constants and sums", "known_error": "In our tests of r²SCAN on insulators without moments, the highest optical frequency at Γ, without any longitudinal shift, was typically 1.3% from the measured one (91 crystals) and the entropy at 298 K 1.2% (62), with nine in ten within about 6 and 4%, but one soft polar mode was 30% too low."}, "notes": ["The force constants are from frozen waves at 8 distinct wavevectors, on a superlattice that is at least 8 Å across.", "The LO–TO splitting is from Born charges and ε∞ found by perturbation theory with r²SCAN.", "The optical frequencies at Γ are without the shift of the longitudinal modes.", "On a superlattice under 10 Å across the displacements may be off by 5% or more, since it has few of the long waves on which they rest.", "The sums over the modes are given whether or not the crystal survives to each temperature, and leave out anharmonicity and thermal expansion.", "An instability between the calculated wavevectors could be missed, as could a weak one to a uniform strain.", "The Debye temperature is that of a Debye spectrum with the same mean frequency, and can lie far from the usual one, which rests on the sound waves.", "The dispersion's lines are in the reciprocal axes of the conventional cell, and run from Γ up to the wave that doubles the primitive cell. A point with * is interpolated, which is least sure for the lowest branches, and can make a real mode imaginary. At ζ = 0 the longitudinal modes have their shift for that direction. On a superlattice under 10 Å across, a low mode with * can be off by half or more, as one was in our test of HfVGe.", "Wavevectors q are in the reciprocal axes of the conventional cell.", "The vibrations are calculated without spin–orbit coupling, which can shift them with such heavy atoms.", "The remaining notes are on the crystal's structure and ground state.", "Without spin–orbit coupling, the gap in r²SCAN+rVV10 of a halide of Tl or Pb is typically about 10% too narrow.", "With spin–orbit coupling a gap in r²SCAN+rVV10 is usually too narrow, so it needn't be nearer the real one than the gap without."], "caution": "The crystal's structure or ground state is in some doubt; see the notes after the results.", "values": {"has_imaginary_modes": false, "highest_frequency_cm-1": 171, "optical_frequencies_at_gamma_cm-1": [15, 23, 24, 24, 25, 28, 30, 30, 33, 33, 34, 35, 36, 36, 36, 37, 37, 38, 43, 43, 44, 47, 53, 54, 55, 56, 57, 57, 58, 59, 60, 60, 62, 63, 71, 71, 72, 75, 75, 85, 87, 87, 89, 90, 94, 96, 101, 101, 101, 122, 128, 132, 133, 148, 151, 160, 170], "highest_longitudinal_frequency_at_gamma_cm-1": 171, "frequencies_at_zone_boundary_cm-1": {"q = (0, 0, 1/2)": [12, 12, 14, 14, 23, 23, 25, 25, 28, 28, 30, 30, 33, 33, 34, 34, 34, 34, 38, 38, 41, 41, 48, 48, 51, 51, 55, 55, 58, 58, 58, 58, 60, 60, 60, 60, 69, 69, 70, 70, 75, 75, 87, 87, 90, 90, 91, 91, 98, 98, 102, 102, 126, 126, 134, 134, 156, 156, 170, 170], "q = (1/2, 0, 0)": [16, 16, 22, 22, 23, 23, 25, 25, 27, 27, 29, 29, 34, 34, 36, 36, 38, 38, 40, 40, 45, 45, 47, 47, 51, 51, 53, 53, 55, 55, 58, 58, 60, 60, 62, 62, 65, 65, 70, 70, 75, 75, 85, 85, 91, 91, 93, 93, 98, 98, 102, 102, 126, 126, 136, 136, 158, 158, 163, 163], "q = (1/2, 0, 1/2)": [17, 17, 21, 21, 24, 24, 25, 25, 26, 26, 31, 31, 31, 31, 37, 37, 40, 40, 44, 44, 44, 44, 45, 45, 48, 48, 52, 52, 55, 55, 58, 58, 60, 60, 60, 60, 65, 65, 71, 71, 75, 75, 85, 85, 91, 91, 93, 93, 98, 98, 103, 103, 126, 126, 133, 133, 156, 156, 165, 165], "q = (0, 1/2, 0)": [20, 20, 25, 25, 27, 27, 30, 30, 31, 31, 36, 36, 36, 36, 40, 40, 44, 44, 48, 48, 53, 53, 55, 55, 56, 56, 61, 61, 64, 64, 67, 67, 68, 68, 72, 72, 72, 72, 76, 76, 80, 80, 83, 83, 86, 86, 86, 86, 94, 94, 96, 96, 118, 118, 119, 119, 144, 144, 145, 145], "q = (0, 1/2, 1/2)": [20, 20, 24, 24, 27, 27, 30, 30, 32, 32, 36, 36, 36, 36, 40, 40, 44, 44, 48, 48, 52, 52, 55, 55, 57, 57, 61, 61, 66, 66, 66, 66, 69, 69, 69, 69, 72, 72, 76, 76, 81, 81, 82, 82, 86, 86, 86, 86, 95, 95, 95, 95, 118, 118, 119, 119, 144, 144, 145, 145], "q = (1/2, 1/2, 1/2)": [22, 22, 22, 22, 30, 30, 30, 30, 36, 36, 36, 36, 44, 44, 44, 44, 47, 47, 47, 47, 52, 52, 52, 52, 58, 58, 58, 58, 66, 66, 66, 66, 68, 68, 68, 68, 74, 74, 74, 74, 80, 80, 80, 80, 86, 86, 86, 86, 95, 95, 95, 95, 118, 118, 118, 118, 145, 145, 145, 145], "q = (1/2, 1/2, 0)": [22, 22, 22, 22, 31, 31, 31, 31, 35, 35, 35, 35, 45, 45, 45, 45, 48, 48, 48, 48, 53, 53, 53, 53, 57, 57, 57, 57, 64, 64, 64, 64, 68, 68, 68, 68, 75, 75, 75, 75, 80, 80, 80, 80, 86, 86, 86, 86, 95, 95, 95, 95, 118, 118, 118, 118, 145, 145, 145, 145]}, "dispersion_cm-1": {"(ζ, 0, 0)": {"ζ = 0": [0, 0, 0, 15, 24, 24, 25, 27, 28, 29, 30, 33, 33, 34, 35, 36, 36, 36, 37, 37, 39, 43, 44, 47, 49, 54, 55, 57, 57, 57, 58, 59, 59, 60, 60, 62, 63, 71, 71, 72, 75, 75, 87, 87, 87, 89, 90, 94, 96, 101, 101, 101, 128, 132, 133, 148, 151, 154, 160, 170], "ζ = 1/4*": [11, 13, 15, 17, 22, 25, 26, 27, 27, 28, 30, 30, 32, 34, 35, 36, 37, 37, 39, 41, 42, 43, 44, 46, 49, 52, 54, 56, 57, 58, 58, 59, 59, 61, 61, 62, 63, 68, 68, 72, 75, 75, 86, 86, 90, 90, 90, 94, 98, 99, 101, 103, 125, 131, 132, 144, 155, 156, 159, 168], "ζ = 1/2": [16, 16, 22, 22, 23, 23, 25, 25, 27, 27, 29, 29, 34, 34, 36, 36, 38, 38, 40, 40, 45, 45, 47, 47, 51, 51, 53, 53, 55, 55, 58, 58, 60, 60, 62, 62, 65, 65, 70, 70, 75, 75, 85, 85, 91, 91, 93, 93, 98, 98, 102, 102, 126, 126, 136, 136, 158, 158, 163, 163]}, "(0, ζ, 0)": {"ζ = 0": [0, 0, 0, 15, 23, 24, 24, 25, 28, 29, 30, 33, 33, 34, 35, 36, 36, 36, 37, 37, 39, 43, 44, 47, 53, 54, 55, 56, 57, 57, 58, 59, 60, 60, 62, 63, 71, 71, 72, 75, 75, 85, 87, 87, 89, 90, 94, 96, 101, 101, 101, 122, 128, 132, 133, 142, 148, 151, 160, 170], "ζ = 1/4*": [20, 21, 23, 25, 27, 29, 29, 32, 32, 32, 33, 33, 38, 39, 40, 41, 42, 47, 48, 53, 53, 54, 56, 57, 57, 57, 57, 63, 63, 64, 67, 68, 69, 69, 69, 72, 72, 73, 73, 75, 78, 79, 80, 80, 89, 90, 91, 92, 102, 104, 107, 111, 116, 116, 120, 130, 136, 147, 147, 150], "ζ = 1/2": [20, 20, 25, 25, 27, 27, 30, 30, 31, 31, 36, 36, 36, 36, 40, 40, 44, 44, 48, 48, 53, 53, 55, 55, 56, 56, 61, 61, 64, 64, 67, 67, 68, 68, 72, 72, 72, 72, 76, 76, 80, 80, 83, 83, 86, 86, 86, 86, 94, 94, 96, 96, 118, 118, 119, 119, 144, 144, 145, 145]}, "(0, 0, ζ)": {"ζ = 0": [0, 0, 0, 15, 23, 24, 25, 25, 28, 29, 30, 33, 33, 34, 35, 36, 36, 36, 37, 39, 43, 43, 44, 45, 53, 54, 55, 56, 57, 57, 57, 58, 59, 60, 60, 62, 63, 71, 71, 72, 75, 75, 85, 87, 87, 89, 90, 94, 99, 101, 101, 101, 122, 132, 133, 134, 151, 160, 170, 171], "ζ = 1/4*": [7, 7, 13, 15, 20, 23, 24, 27, 29, 29, 30, 31, 33, 34, 34, 35, 35, 37, 38, 38, 38, 43, 46, 47, 51, 54, 55, 56, 56, 58, 58, 59, 59, 59, 60, 61, 66, 70, 70, 71, 75, 75, 87, 87, 87, 89, 90, 93, 98, 100, 101, 101, 123, 130, 134, 135, 152, 159, 170, 170], "ζ = 1/2": [12, 12, 14, 14, 23, 23, 25, 25, 28, 28, 30, 30, 33, 33, 34, 34, 34, 34, 38, 38, 41, 41, 48, 48, 51, 51, 55, 55, 58, 58, 58, 58, 60, 60, 60, 60, 69, 69, 70, 70, 75, 75, 87, 87, 90, 90, 91, 91, 98, 98, 102, 102, 126, 126, 134, 134, 156, 156, 170, 170]}}, "density_of_states": {"bin_width_cm-1": 10, "percent_of_modes": [0, 2, 10, 12, 11, 12, 13, 10, 7, 7, 3, 4, 2, 2, 4, 2, 1]}, "mean_frequency_cm-1": 68, "mean_frequency_by_element_cm-1": {"Tl": 33, "Ge": 99, "I": 69}, "debye_temperature_of_the_mean_frequency_K": 130, "widest_gap_cm-1": 0, "zero_point_energy_meV_per_atom": 12.6, "vibrational_free_energy_meV_per_atom": {"50 K": 9, "100 K": -3, "200 K": -44, "298 K": -96, "600 K": -303, "1000 K": -637}, "vibrational_entropy_J_per_K_mol_atoms": {"50 K": 15.8, "100 K": 30.2, "200 K": 46.6, "298 K": 56.4, "600 K": 73.7, "1000 K": 86.4}, "isochoric_heat_capacity_J_per_K_mol_atoms": {"50 K": 18.1, "100 K": 22.7, "200 K": 24.3, "298 K": 24.7, "600 K": 24.9, "1000 K": 24.9}, "isochoric_specific_heat_at_298_K_J_per_g_K": 0.187, "mean_on_site_force_constant_N_per_m": {"Tl": 16, "Ge": 49, "I": 41}, "rms_displacement_along_one_axis_at_298_K_Å": {"Tl": 0.215, "Ge": 0.159, "I": 0.145}, "rms_displacement_along_one_axis_at_0_K_Å": {"Tl": 0.053, "Ge": 0.055, "I": 0.048}, "rms_displacement_by_axis_at_298_K_Å": {"Tl": {"a": 0.254, "b": 0.183, "c": 0.202}, "Ge": {"a": 0.161, "b": 0.163, "c": 0.154}, "I": {"a": 0.15, "b": 0.135, "c": 0.148}}}, "structure": {"cell": {"a": 10.13, "b": 4.364, "c": 16.224}, "sites": [["Tl", "4c", 0.0629, 0.25, 0.172], ["Ge", "4c", 0.3375, 0.25, 0.9406], ["I", "4c", 0.2083, 0.25, 0.7853], ["I", "4c", 0.3364, 0.25, 0.5082], ["I", "4c", 0.4788, 0.25, 0.114]], "relaxed_in": "r²SCAN+rVV10", "starting_structure": "a calculated one from the Materials Project"}, "ground_state": {"method": "r²SCAN+rVV10", "program": "dft", "energy_above_hull_meV_per_atom": 0, "magnetic_order": "none"}, "notes_on_the_results": {"notes": ["The zone's boundary is listed only where a wave doubles the cell. The softest mode there has 54% of its kinetic energy on Tl and 39% on I, and moves the atoms mostly along a. Tl moves furthest.", "The spectrum has no gap wider than 6 cm⁻¹.", "The remaining notes are on the crystal's structure and ground state.", "Only estimates put some other structures of this formula higher, so one may still be lower. They rest partly on a stored DFT result in the DFT code's r²SCAN, shifted by a fit to the scale of the DFT code's r²SCAN+rVV10, and partly on a structure that a learned potential relaxed, and DFT didn't.", "The ground state's band edges weren't searched for again with spin–orbit coupling, so its gap with that may be too wide."]}, "run_times": {"this_property": ["r²SCAN+rVV10 single point, 83 runs: from 14 s (20 atoms, 48 k-points) to 2.3 min (40 atoms, 24 k-points) on 16 vCPUs, summing to 96 min.", "r²SCAN DFPT permittivity and Born charges with their ground state (20 atoms, 30 k-points, further k-points of its own for the field's response): 69 s on 16 vCPUs (AMD EPYC).", "phonopy, phonon spectrum and thermal properties from given force constants (20 atoms): 3 s on 4 vCPUs (AMD EPYC).", "phonopy, phonon density of states from given force constants (20 atoms): 2 s on 4 vCPUs (AMD EPYC).", "phonopy, phonon dispersion from given force constants (20 atoms): 2 s on 4 vCPUs (AMD EPYC).", "Together these used 26 vCPU-hours."]}}